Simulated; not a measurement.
{"formula": "CaMg3SiN4", "space_group": "I4_1/a", "property": "electric field gradients and quadrupole couplings", "method": {"name": "r²SCAN", "program": "dft", "known_error": "In our tests on 74 crystals, 83 quadrupole couplings of various elements lay typically 10% from the measured ones, and within 25% four times in five, though small ones can be far off."}, "notes": ["The gradients are for atoms at rest. Vzz is the tensor's principal value of largest size. A coupling is the size of eQVzz/h, for the isotope's tabulated quadrupole moment Q (Stone, IAEA, INDC(NDS)-0833, 2021). A site's number counts its element's sites in the structure's order.", "The remaining notes are on the crystal's structure and ground state.", "The gap in r²SCAN is typically 20 to 30% too narrow, by our tests."], "caution": "Some of these results are doubtful; see the notes after them.", "structure": {"origin_choice": 2, "cell": {"a": 11.376, "c": 13.413}, "sites": [["Ca", "16f", 0.2255, 0.0148, 0.4037], ["Mg", "16f", 0.0067, 0.3841, 0.3221], ["Mg", "16f", 0.0155, 0.0886, 0.0605], ["Mg", "16f", 0.0294, 0.094, 0.5612], ["Si", "16f", 0.0399, 0.0693, 0.8032], ["N", "16f", 0.0398, 0.3992, 0.9137], ["N", "16f", 0.0539, 0.4289, 0.699], ["N", "16f", 0.0877, 0.4226, 0.1843], ["N", "16f", 0.0992, 0.42, 0.4537]], "relaxed_in": "r²SCAN", "starting_structure": "a measured one from the Crystallography Open Database"}, "values": {"sites": {"Ca": {"Vzz_1e21_V_per_m2": 2.91, "asymmetry": 0.92, "isotope": "43Ca", "quadrupole_coupling_size_MHz": 2.87, "highest_NQR_line_MHz": 0.559}, "Mg1": {"Vzz_1e21_V_per_m2": 2.1, "asymmetry": 0.32, "isotope": "25Mg", "quadrupole_coupling_size_MHz": 10.1, "highest_NQR_line_MHz": 2.97}, "Mg2": {"Vzz_1e21_V_per_m2": 2.82, "asymmetry": 0.61, "isotope": "25Mg", "quadrupole_coupling_size_MHz": 13.6, "highest_NQR_line_MHz": 3.84}, "Mg3": {"Vzz_1e21_V_per_m2": 2.15, "asymmetry": 0.75, "isotope": "25Mg", "quadrupole_coupling_size_MHz": 10.3, "highest_NQR_line_MHz": 2.85}, "Si": {"Vzz_1e21_V_per_m2": -1.35, "asymmetry": 0.74}, "N1": {"Vzz_1e21_V_per_m2": -1.53, "asymmetry": 0.99, "isotope": "14N", "quadrupole_coupling_size_MHz": 0.758, "highest_NQR_line_MHz": 0.757}, "N2": {"Vzz_1e21_V_per_m2": -1.27, "asymmetry": 0.87, "Vzz_axis": "at 89° to its shortest bond (to Si)", "isotope": "14N", "quadrupole_coupling_size_MHz": 0.63, "highest_NQR_line_MHz": 0.609}, "N3": {"Vzz_1e21_V_per_m2": 0.99, "asymmetry": 0.17, "Vzz_axis": "at 37° to its shortest bond (to Si)", "isotope": "14N", "quadrupole_coupling_size_MHz": 0.488, "highest_NQR_line_MHz": 0.387}, "N4": {"Vzz_1e21_V_per_m2": 1.38, "asymmetry": 0.09, "Vzz_axis": "at 23° to its shortest bond (to Si)", "isotope": "14N", "quadrupole_coupling_size_MHz": 0.683, "highest_NQR_line_MHz": 0.528}}}, "ground_state": {"method": "r²SCAN", "program": "dft", "energy_above_hull_meV_per_atom": 0, "magnetic_order": "none"}, "notes_on_the_results": {"notes": ["By Löwdin's projections, N1's p orbital along the axis of Vzz holds 1.67 electrons, and the two across it 1.59 each on average; N2's p orbital along the axis of Vzz holds 1.66 electrons, and the two across it 1.57 each on average; N4's p orbital along the axis of Vzz holds 1.54 electrons, and the two across it 1.64 each on average. These counts move charge from anions to cations, so they compare only between sites with like neighbours, and to about 0.03 electron. In our tests an imbalance of under 0.2 electron followed the gradient poorly.", "Where the asymmetry is near 1, Vzz's sign and axis say little."]}, "run_times": {"this_property": ["r²SCAN single point with electric field gradients (72 atoms, 4×4×4 k-mesh): 23 s on 16 vCPUs (AMD EPYC).", "r²SCAN single point (72 atoms, 4×4×4 k-mesh): 43 s on 16 vCPUs (AMD EPYC).", "Together these used 18 vCPU-minutes."]}}